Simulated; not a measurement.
{"step": "Si–H → bare Si + H in a nearby bond", "site": "a dangling bond on Si, backed by three Si", "place": "0.5 Å into the Si from interface 2, the lower (001) face of Si under HfSiO₄", "stack": "HfSiO₄ on Si(001)", "series": ["H that leaves one passivated site, to end in a nearby bond (at H126, a dangling bond on Si, backed by three Si) in a stack of HfSiO₄ on Si(001), by the charge", "the step X–H → bare X + H in a nearby bond (X is the site's own atom), at the dangling bonds in a stack of HfSiO₄ on Si(001)"], "model": "The clean cell has 234 atoms and is 10.9 × 10.9 Å in the plane. It repeats 17 Å of Si and 16 Å of amorphous HfSiO₄, with no vacuum. The cell is a periodic stack of 17 Å of Si(001), at its own r²SCAN lattice in the plane, and 16 Å of amorphous HfSiO₄, of about 5.5 g/cm³. The channel's two faces have 24 Si–O and 4 Si–H bonds, and 2 Si–Si between their own atoms. The film has just enough oxygen to close every shell. The learned potentials NEP89 and PET-MAD melted the film and cooled it over about 160 ps, with restraints that kept the faces' chosen bonds, the layers and a small dipole, and kept it from crystallising. It was chosen from several such quenches for a clean gap and a weak field in the channel, in r²SCAN. r²SCAN made and undid 24 defects in it, to let it settle, and relaxed its atoms and its period. A real interface has many local structures, and this is only one model.", "method": "Plane-wave PAW DFT in our DFT code, with waves that fade out about a cutoff of 510 eV and end at 561, the one k-point (¼, ¼, ¼) and 0.01 eV of Gaussian smearing. A model of springs sketched routes for this step, with its possible partners and the sides from which they meet. A learned potential followed those, and proposed 3 routes. The meta-GGA r²SCAN took a single point at each one's top, and relaxed the ends of each, with all atoms free in a fixed lattice. It ran a climbing-image nudged elastic band of five inner images on 2 of them, and the one with about the lowest top is given, with a preference for the named bonds and for low ends. The screened hybrid HSE06 then relaxed that route's ends and band again. The values in the double range-separated hybrid HISS are single points on HSE06's structures. The values in the GGA RPBE are single points on r²SCAN's structures. The periodic images of each stage's fitted dipole are removed by this study's own model of layered dielectrics. Every functional's start, top and end were solved with a search for lower electronic states. This is one step at one site of one model, and another mechanism can be lower. The energies have no vibrations, tunnelling or temperature.", "known_errors": "Against 10 measured activation energies of H₂'s reaction with dangling bonds and of the H's loss, with zero-point terms, HSE06 was 0.35 eV off on average (16% of their size). That missed our marks, but beat predicting no change between like cases. The others' mean misses were: HISS 0.36 eV (17%), r²SCAN 0.39 eV (18%). At the Si and Ge of a channel, its barriers counted from H₂ in the gas were on average 0.33 eV too low (21%), and its energies to free an H atom 0.48 eV too high (18%). Some of the measured barriers count from H₂ dissolved in the oxide, which could move that first error by 0.1 eV (6%) either way. Those are all in Si, SiGe, SiC or SiO₂, and no other material's, passivant's or step's energy was checked. In 162 cases drawn at random, a wider search from another seed found a top over 0.1 eV lower in r²SCAN for 11, by up to 1.05 eV (65% of its barrier). In 124 cases, VASP's r²SCAN barrier on the same structures differed by 0.01 eV on average (0.9%).", "conventions": "The reaction energy is the end's less the start's. Each is this route's own local minimum, with the reactants or the products side by side, and their lowest form can lie well under it. Atoms keep their numbers in the clean stack, but for added ones and the site's own H, which follow those, and z runs across the layers. Each near atom is given in one periodic image, so a bond may cross the cell's edge. An IAO charge is an atom's charge in our DFT code's intrinsic atomic orbitals.", "bonds_in_HSE06": {"broken": ["Si1–Si16", "Si8–H235"], "formed": ["Si1–H235", "Si16–H235"]}, "barrier_eV": {"HSE06": 2.51, "HISS": 2.79, "r²SCAN": 2.41, "RPBE": 2.26}, "reverse_barrier_eV": {"HSE06": 0.6, "HISS": 0.7, "r²SCAN": 0.58, "RPBE": 0.49}, "reaction_energy_eV": {"HSE06": 1.91, "HISS": 2.08, "r²SCAN": 1.83, "RPBE": 1.77}, "agreement_of_the_functionals": {"spread_of_the_barrier": "0.53 eV, or 21% of HSE06's barrier", "all_give_the_reaction_energy_one_sign": true}, "paths": {"HSE06": {"distance_along_it_angstrom": [0.0, 0.72, 1.39, 2.05, 2.71, 3.41, 4.13], "uncorrected_energy_eV": [0.0, 0.21, 1.04, 1.99, 2.51, 2.08, 1.91], "lengths_angstrom": {"Si1–Si16": [2.35, 2.35, 2.37, 2.38, 2.57, 2.93, 3.1], "Si1–H235": [4.14, 3.54, 2.93, 2.58, 1.96, 1.61, 1.58], "Si8–H235": [1.49, 1.49, 1.5, 1.58, 2.07, 2.69, 3.11], "Si16–H235": [3.22, 2.89, 2.29, 1.75, 1.56, 1.6, 1.64]}}, "r²SCAN": {"distance_along_it_angstrom": [0.0, 0.66, 1.3, 2.0, 2.67, 3.35, 4.07], "uncorrected_energy_eV": [0.0, 0.19, 0.87, 1.9, 2.41, 2.01, 1.83], "lengths_angstrom": {"Si1–Si16": [2.35, 2.36, 2.37, 2.38, 2.58, 2.94, 3.1], "Si1–H235": [4.15, 3.6, 3.01, 2.56, 1.95, 1.61, 1.59], "Si8–H235": [1.49, 1.49, 1.49, 1.58, 2.09, 2.69, 3.11], "Si16–H235": [3.23, 2.91, 2.39, 1.79, 1.56, 1.6, 1.64]}}}, "hydrogen's_vibrations_in_r²SCAN": {"moving_atoms_with_all_others_held": ["H235"], "harmonic_modes_per_cm": {"start": [571, 617, 2149], "top": ["683i", 645, 1786], "end": [596, 869, 1928]}, "zero_point_energy_to_add_eV": {"barrier": {"H": -0.056, "D": -0.04}, "reverse_barrier": {"H": -0.06, "D": -0.042}, "reaction_energy": {"H": 0.003, "D": 0.002}}}, "rates": {"about": "Estimates as (kT/h) exp(−barrier/kT), with any zero-point term above, and with no entropy or tunnelling. They are for atoms that already lie as at that end, so the supply of a reactant isn't in them. A barrier under 0.15 eV has none, nor has a path with no top between its ends, or an end that is held or that lies over a dip. The isotope ratio is from the harmonic partition functions of the modes above. An error of 0.1 eV is a factor of 18 at 125 °C, and of 6 at 400 °C.", "forward at 125 °C": {"log10_per_second": {"HSE06": -18.1, "HISS": -21.7, "r²SCAN": -16.9, "RPBE": -15.0}, "spread_in_decades": 6.7, "rate_over_that_with_D_for_every_moving_H": 1.8}, "forward at 400 °C": {"log10_per_second": {"HSE06": -5.2, "HISS": -7.3, "r²SCAN": -4.5, "RPBE": -3.4}, "spread_in_decades": 3.9, "rate_over_that_with_D_for_every_moving_H": 1.6}, "reverse at 125 °C": {"log10_per_second": {"HSE06": 6.1, "HISS": 4.8, "r²SCAN": 6.3, "RPBE": 7.5}, "spread_in_decades": 2.7, "rate_over_that_with_D_for_every_moving_H": 1.8}, "reverse at 400 °C": {"log10_per_second": {"HSE06": 9.1, "HISS": 8.4, "r²SCAN": 9.3, "RPBE": 9.9}, "spread_in_decades": 1.5, "rate_over_that_with_D_for_every_moving_H": 1.6}}, "electrons_in_HSE06": {"gap of Si, eV": 1.13, "start": {"iao_charges": {"H235": -0.06, "Si8": 0.07, "Si1": 1.08, "Si16": -0.11}}, "top": {"iao_charges": {"H235": 0.04, "Si8": -0.24, "Si1": 1.12, "Si16": 0.03}, "localised orbitals over the valence edge of Si": [{"eV": -0.21, "spin": "both", "filling": 1.0, "largest_shares": {"Si8": 0.39, "Si5": 0.06, "Si15": 0.06}}, {"eV": 2.12, "spin": "both", "filling": 0.0, "largest_shares": {"H235": 0.07, "Si1": 0.06, "Si16": 0.06, "Si8": 0.04}}]}, "end": {"iao_charges": {"H235": -0.17, "Si8": -0.26, "Si1": 1.28, "Si16": 0.18}, "localised orbitals over the valence edge of Si": [{"eV": -0.22, "spin": "both", "filling": 1.0, "largest_shares": {"Si8": 0.38, "Si16": 0.07, "Si5": 0.06}}]}}, "ends_in_HSE06": {"start": [{"atom": "H235", "bonds_angstrom": {"Si8": 1.487}}, {"atom": "Si8", "bonds_angstrom": {"H235": 1.487, "Si15": 2.34, "Si16": 2.346, "Si5": 2.411}, "bond_angles_degrees": [103.2, 108.7, 110.1, 110.3, 111.7, 112.4]}, {"atom": "Si1", "bonds_angstrom": {"O119": 1.608, "O118": 1.637, "Si9": 2.337, "Si16": 2.353}, "bond_angles_degrees": [105.4, 106.3, 107.6, 110.1, 111.3, 115.9]}, {"atom": "Si16", "bonds_angstrom": {"Si8": 2.346, "Si22": 2.348, "Si1": 2.353, "Si19": 2.368}, "bond_angles_degrees": [96.5, 100.2, 109.5, 112.1, 114.5, 120.3]}], "end": [{"atom": "H235", "bonds_angstrom": {"Si1": 1.584, "Si16": 1.638}, "bond_angles_degrees": [147.8]}, {"atom": "Si8", "bonds_angstrom": {"Si16": 2.32, "Si15": 2.369, "Si5": 2.435}, "bond_angles_degrees": [91.4, 95.2, 100.1]}, {"atom": "Si1", "bonds_angstrom": {"O119": 1.581, "H235": 1.584, "O118": 1.602, "Si9": 2.294}, "bond_angles_degrees": [99.9, 106.6, 106.8, 109.8, 113.2, 118.6]}, {"atom": "Si16", "bonds_angstrom": {"H235": 1.638, "Si8": 2.32, "Si22": 2.33, "Si19": 2.369}, "bond_angles_degrees": [90.4, 102.2, 103.5, 112.1, 112.2, 129.3]}]}, "near_atoms_in_HSE06_angstrom": {"start": {"H235": [-1.35, -1.42, -1.22], "Si16": [-0.01, -0.11, 1.4], "Si1": [1.15, 1.55, 0.21], "Si8": [-1.77, -1.02, 0.15], "O119": [1.94, 1.05, -1.1], "O118": [0.05, 2.63, -0.33], "Si22": [-1.35, 1.24, 2.79], "Si19": [1.36, -1.51, 2.74], "Si5": [-3.58, 0.57, -0.04], "O234": [-0.06, 0.54, -3.7], "O122": [3.39, -1.31, -1.1], "Si6": [-1.09, 3.71, 0.14], "Si13": [-2.72, 2.45, 1.27], "Hf230": [3.17, 0.37, -2.42], "Si15": [-2.75, -2.81, 1.31], "Si9": [2.73, 2.62, 1.56], "Si211": [0.57, -0.83, -4.26], "O123": [-4.06, 0.53, -1.58], "O159": [-0.53, -2.03, -4.17], "O188": [-3.01, -1.16, -3.57], "Si31": [-2.7, -0.15, 4.13], "Si32": [-0.01, -2.86, 4.07], "Si17": [1.38, 4.06, 2.8], "Si23": [-4.08, -1.53, 2.79], "Si140": [-2.12, -2.07, -4.54], "Si2": [3.96, 4.1, 0.27], "H120": [4.65, 3.39, -0.83], "O117": [2.88, 5.15, -0.4]}, "top, those over 0.1 Å from the start": {"H235": [0.0, 0.0, 0.0], "Si16": [-0.16, -0.21, 1.54], "Si8": [-1.71, -1.16, -0.18], "Si5": [-3.51, 0.48, -0.06]}, "end, those over 0.1 Å from the start": {"H235": [0.82, 0.41, 0.73], "Si16": [-0.34, -0.4, 1.54], "Si1": [1.32, 1.78, 0.11], "Si8": [-1.7, -1.17, -0.17], "O119": [2.04, 1.25, -1.19], "Si5": [-3.5, 0.47, -0.05], "Si9": [2.78, 2.69, 1.64]}}, "other_routes_in_r²SCAN": ["Its top lies 0.06 eV over the given one's."], "run_times": ["r²SCAN relaxation in our DFT code (234 atoms): 97 s on 16 vCPUs (AMD EPYC).", "r²SCAN single point with a search for lower states in our DFT code, 4 runs (234 atoms): 191 to 572 s each on 16 vCPUs (AMD EPYC).", "sketches of the reaction's routes from a model of springs: 4 s on 2 vCPUs (AMD EPYC).", "searches for saddles and their ends with a learned potential, and not DFT (234 atoms): 36 s on one shared H100.", "r²SCAN single point in our DFT code, 3 runs (234 atoms): 60 to 75 s each on 16 vCPUs (AMD EPYC, Intel Xeon).", "r²SCAN relaxation of a reaction's end in our DFT code, 6 runs (234 atoms): 96 to 134 s each on 16 vCPUs (AMD EPYC).", "r²SCAN elastic band in our DFT code, 2 runs (234 atoms): 872 to 929 s each on 16 vCPUs (AMD EPYC).", "HSE06 relaxation in our DFT code (234 atoms): 419 s on 16 vCPUs (AMD EPYC).", "HSE06 single point with a search for lower states in our DFT code, 2 runs (234 atoms): 46 s each on one H200.", "HSE06 relaxation of a reaction's end in our DFT code, 2 runs (234 atoms): 13 to 17 s each on one H200.", "HSE06 elastic band in our DFT code (234 atoms): 110 s on one H100.", "HSE06 single point with a search for lower states in our DFT code, 2 runs (234 atoms): 49 to 51 s each on one H100.", "HISS single point with a search for lower states in our DFT code, 3 runs (234 atoms): 67 to 72 s each on one H200.", "HISS single point with a search for lower states in our DFT code (234 atoms): 94 s on one H100.", "RPBE single point with a search for lower states in our DFT code, 4 runs (234 atoms): 120 to 169 s each on 16 vCPUs (AMD EPYC).", "r²SCAN displacements of hydrogen in our DFT code, 3 runs (234 atoms): 236 to 299 s each on 16 vCPUs (AMD EPYC)."]}